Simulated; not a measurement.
{"formula": "Sc5SiO5", "space_group": "C2/m", "property": "vacancy", "of": {"defect": "Sc vacancy", "charge": 0}, "method": {"name": "r²SCAN supercell, relaxed in a fixed cell", "program": "dft", "known_error": "In 25 pure metals the vacancy's energy was 0.3 eV from the measured one on average and up to 1.1 eV off; no alloy or metallic compound was checked, and of magnetic compounds only two oxides, whose O vacancies were 0.3 and 0.9 eV too high."}, "notes": ["An element's sites are numbered in the order in which the structure lists them."], "caution": "The crystal's structure or ground state is in some doubt; see the notes after the results.", "values": {"formation_energy_with_its_atom_put_in_its_element_eV": null, "element_as": null, "change_of_net_moment_muB": null}, "structure": {"cell": {"a": 11.006, "b": 4.728, "c": 6.757, "beta": 116.22}, "sites": [["Sc", "2a", 0, 0, 0], ["Sc", "4i", 0.2799, 0, 0.6656], ["Sc", "4i", 0.3526, 0, 0.2025], ["Si", "2b", 0, 0.5, 0], ["O", "2d", 0, 0.5, 0.5], ["O", "4i", 0.1722, 0, 0.8433], ["O", "4i", 0.2025, 0, 0.3225]], "relaxed_in": "r²SCAN", "starting_structure": "a guess, made by putting other elements into a known structure and scaling its cell"}, "ground_state": {"method": "r²SCAN", "program": "dft", "energy_above_hull_meV_per_atom": 429, "magnetic_order": "none"}, "notes_on_the_results": {"notes": ["Its energy isn't settled. It moves atoms over 5.1 Å away by up to 1.2 Å, so the whole supercell is changing its structure. The crystal itself has a lower form, into which the defect lets it relax. With the atom put back, the supercell of 66 atoms relaxes to 78 meV per atom under the crystal, or 5.12 eV in all. There O has moved furthest, by 1.04 Å, and to within 0.1 Å the space group is Cm. In a supercell of 66 atoms that repeats every 9.7 Å, the calculation gave −0.11 eV for the vacancy on Sc2, against hcp Sc (space group P6_3/mmc, ferromagnetic in r²SCAN, unlike the real metal; the moments lower it by about 40 meV per atom). The vacancy is set against the supercell relaxed without it, which lies 5.12 eV under the undistorted crystal. A lone vacancy's energy in this crystal may be very different, so nothing here counts as a value. A learned potential (PET-OMat) finds the crystal itself ready to distort, as DFT does, so DFT started from the undistorted crystal. Other minima weren't looked for, and one may be lower.", "The remaining notes are on the crystal's structure and ground state.", "The crystal's relaxation moved far from the starting structure."]}, "run_times": {"this_property": ["The learned potential PET-OMat, relaxations of a supercell with a vacancy (65 atoms, 3 defect positions): 2.0 min on 16 vCPUs (AMD EPYC).", "r²SCAN relaxation in a fixed cell, 4 runs (18 k-points): from 9.6 min (66 atoms, 16 steps) to 41 min (65 atoms, 32 steps) on 16 vCPUs, summing to 87 min.", "r²SCAN single point, 9 runs: from 49 s (11 atoms, 960 k-points) to 5.3 min (66 atoms, 160 k-points) on 16 vCPUs, summing to 25 min.", "r²SCAN single point (11 atoms, 108 k-points): 11 s on 4 vCPUs (Intel Xeon).", "Together these used 30 vCPU-hours.", "Its runs, timed or not, include those on the perfect crystal, but not any shared ones behind its element's energy."]}}